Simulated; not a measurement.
{"formula": "Mg2P2O7", "space_group": "C2/m", "property": "doping limits", "method": {"name": "r²SCAN supercells of the charged native defects, at one k-point, corrected for their size, and set against HSE06's band edges", "program": "VASP 6.6.1, with our DFT code for the band edges and the permittivity, and pydefect 0.10.1 for the correction", "known_error": "Where two crystals' limits differed by 0.75 eV or more, the one with the lower value had reached the higher measured carrier density in 26 of 26 p-type pairs, mostly against three oxides, and 36 of 47 n-type ones, and in wide gaps the limits can be too hopeful by 0.7 eV or more."}, "notes": ["The limits are from vacancies of Mg, P and O; the vacancy of a whole P₂O₇ ion; interstitial Mg, P and O; the antisites O on Mg, O on P, Mg on O, P on O, P on Mg and Mg on P. Net charges are in brackets, with any spin. With its electrons paired, each is taken at its usual charges, or, if it has none, at growing charges of both signs, up to one that is too great for it, and beyond 4 only as far as its ions' full charges lead. Unpaired electrons are tried where one of those states has a level for them. A listed state needn't be the defect's stable one anywhere in the gap, and at a high charge may include carriers that the host traps beside it. No molecular ion was calculated as an interstitial. The supercell has 88 atoms, and its images lie 9.8 Å apart. There, at one mean-value k-point, away from Γ, VASP relaxed 117 defect structures with PBEsol, and then, with r²SCAN, each defect's best at each charge that it held. A relaxation stops, often at its first step in the second functional, once it is predicted to gain under 4 meV more in the first or 8 meV in the second, and that gain is counted. One that runs out of steps may have up to 50 meV left. The size correction (after Kumagai and Oba) uses a static permittivity of 6.1 to 11.6 by axis.", "A limit is the Fermi level at which the first of these native defects costs nothing, and says nothing of whether a dopant dissolves or is shallow.", "The remaining notes are on the crystal's structure and ground state.", "The gap in r²SCAN is typically 20 to 30% too narrow, by our tests."], "caution": "Some of these results are doubtful; see the notes after them.", "structure": {"cell": {"a": 6.462, "b": 8.288, "c": 4.507, "beta": 103.66}, "sites": [["Mg", "4g", 0, 0.3121, 0], ["P", "4i", 0.2198, 0, 0.4065], ["O", "2c", 0, 0, 0.5], ["O", "4i", 0.3811, 0, 0.7131], ["O", "8j", 0.2264, 0.1524, 0.2203]], "relaxed_in": "r²SCAN", "starting_structure": "a calculated one from the Materials Project"}, "values": {"host_band_gap_eV": 7.5, "p_type_limit_above_valence_band_eV": null, "n_type_limit_below_conduction_band_eV": 2.3, "growth_for_these_limits": "the best for each doping", "are_only_lower_bounds": true}, "ground_state": {"method": "r²SCAN", "program": "our DFT code", "energy_above_hull_meV_per_atom": 0, "magnetic_order": "none"}, "notes_on_the_results": {"notes": ["Aligned by the mean electrostatic potential, HSE06's valence-band top lies 0.88 eV below r²SCAN's, and its conduction-band bottom 0.31 eV above r²SCAN's, whose gap is 6.31 eV with the supercell's settings. The chemical potentials are bounded by the crystal's competing phases, calculated in our DFT code with r²SCAN at 0 K, and by O₂ at 1000 K and 1 bar, with free energies from CODATA and the NIST-JANAF tables. Any lower form of its own formula is ignored.", "p-type limit: not settled, since a calculation gave no energy for P on Mg (3+), which might pin first. The structures that did settle put it at 1.25 eV or more, counted from the valence-band top into the gap. With the Fermi level at that value, the O vacancy (2+) costs nothing. This is with chemical potentials, counted from the elements at 0 K, of −5.57 eV for Mg, −5.81 eV for P and −1.10 eV for O, in equilibrium with O₂ gas at 1000 K and 1 bar and solid Mg₃(PO₄)₂ from the Materials Project.", "In that growth, with the Fermi level at the valence-band top, the formation energies, in the order in which the donors would pin it, are −2.49 eV for the O vacancy (2+), −2.34 eV for interstitial Mg (2+), −3.15 eV for the P₂O₇ vacancy (4+), −2.99 eV for Mg on O (4+), −0.22 eV for Mg on O (3+, spin 1/2), 2.43 eV for P on O (7+), 1.58 eV for interstitial P (4+, spin 1/2), 2.38 eV for P on O (6+, spin 1/2), 2.01 eV for P on O (5+), 1.32 eV for the P₂O₇ vacancy (3+, spin 1/2), 2.21 eV for interstitial P (5+), 1.55 eV for Mg on O (2+), 3.95 eV for P on O (4+, spin 1/2), 4.43 eV for P on O (3+), 6.27 eV for P on O (2+, spin 1/2), 3.45 eV for the O vacancy (+, spin 1/2), 6.01 eV for O on Mg (+, spin 1/2), 7.80 eV for O on P (+, spin 1) and 8.04 eV for P on O (+). Where a defect costs more at a greater charge, by these energies it never takes that charge with the Fermi level in the gap. For a lower form of P on O (5+) there is only a rough estimate from PBEsol, by which it would pin the Fermi level later. Around the O vacancy (2+), its 2 nearest P (at first 1.57 Å away) move about 0.8 Å outwards.", "n-type limit: 2.30 eV, counted from the conduction-band bottom into the gap. With the Fermi level there, the Mg vacancy (2−) costs nothing. This is in the growth that favours n-type doping most, with chemical potentials, counted from the elements at 0 K, of −3.25 eV for Mg, 0.00 eV for P and −3.42 eV for O, in equilibrium with elemental P and solid Mg₃(PO₄)₂ from the Materials Project.", "In that growth, with the Fermi level at the conduction-band bottom, the formation energies, in the order in which the acceptors would pin it, are −4.59 eV for the Mg vacancy (2−), −3.60 eV for interstitial O (2−), −6.26 eV for O on Mg (4−), −3.98 eV for Mg on P (3−), −2.90 eV for O on Mg (3−, spin 1/2), −2.17 eV for P on O (3−), −0.27 eV for P on O (2−, spin 1/2), 0.15 eV for Mg on P (2−, spin 1/2), 0.98 eV for O on Mg (2−), 0.57 eV for P on O (−), 0.91 eV for interstitial O (−, spin 1/2), 3.59 eV for O on P (3−), 2.08 eV for the Mg vacancy (−, spin 1/2), 6.74 eV for O on P (2−, spin 1/2), 7.30 eV for Mg on O (2−), 5.63 eV for O on Mg (−, spin 1/2), 7.31 eV for Mg on O (−, spin 1/2) and 12.83 eV for O on P (−). For the P vacancy (5−), O on P (5−), O on P (7−), O on P (4−), a lower form of Mg on O (2−), Mg on O (4−) and a lower form of P on O (3−) there is only a rough estimate from PBEsol, by which each would pin the Fermi level later. Around the Mg vacancy (2−), its 6 nearest O (at first 2.05 to 2.24 Å away) move by 0.1 to 0.6 Å outwards.", "HSE06 often falls short in a gap this wide. DD-RSH-CAM, a hybrid whose exact exchange follows the crystal's screening in r²SCAN, puts the band edges 10.1 eV apart, by our DFT code and without spin–orbit coupling. In oxides that is often 0.5 eV or more too wide. With its edges in place of HSE06's, the same defects would give an n-type limit of 3.03 eV. That can't be trusted across so large a difference, but the limits from HSE06 are probably too hopeful.", "O on Mg (2+), O on P (3+) and O on P (2+) are left out, since each doesn't hold that charge here, and takes electrons from the valence band or from distant atoms. Whether a defect holds a charge was tested only in PBEsol or r²SCAN, so a state that is left out might be held with the Fermi level between r²SCAN's band edge and HSE06's. One of the runs for each of O on P (−) and O on P (7−) gave no usable energy, so a cheaper form may have been missed. A hole or an electron in a wide orbital that is made of a band's own states is taken to move with that band's edge from r²SCAN to HSE06. The formation energies above include that change, which is 0.88 eV for the Mg vacancy (−, spin 1/2).", "Another form of this crystal is 4 meV per atom lower, so this one may be unstable to a distortion that this supercell can't hold."]}, "run_times": {"this_property": ["Our DFT code, r²SCAN single point (11 atoms, 80 k-points): 5 s on 4 vCPUs (AMD EPYC).", "Our DFT code, HSE06 single point with band energies (11 atoms, 48 k-points, bands at 2 k-points): 16 s on 16 vCPUs (AMD EPYC).", "Our DFT code, r²SCAN single point with band energies (11 atoms, 192 k-points, bands at 4 k-points): 6 s on 4 vCPUs (AMD EPYC).", "Our DFT code, r²SCAN DFPT Γ-point phonons, permittivity and Born charges with their ground state (11 atoms, 80 k-points, further k-points of its own for the field's response): 13 s on 16 vCPUs (AMD EPYC).", "pydefect, finite-size charge corrections, 152 runs: 2 to 4 s each on 4 vCPUs, summing to 6.7 min.", "Our DFT code, r²SCAN DFPT permittivity and Born charges with their ground state (11 atoms, 80 k-points, further k-points of its own for the field's response): 8 s on 16 vCPUs (AMD EPYC).", "Our DFT code, RPA@r²SCAN dielectric matrix at one q-point with its ground state (11 atoms, 5 k-points, 1,053 empty bands, 150 eV screening cutoff): 9 s on 16 vCPUs (AMD EPYC).", "Our DFT code, DD-RSH-CAM single point (11 atoms, 48 k-points): 20 s on 16 vCPUs (AMD EPYC).", "Our DFT code, DD-RSH-CAM's screened stand-in single point with band energies (11 atoms, 48 k-points, bands at 2 k-points): 31 s on 16 vCPUs (AMD EPYC).", "Its runs, timed or not, include those on the perfect crystal, and any on an element, but not those behind its hull of competing phases."]}}